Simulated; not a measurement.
{"formula": "GaBr3", "space_group": "P2_1/c", "property": "orbital make-up of the electronic states", "method": {"name": "r²SCAN+rVV10, with Löwdin's projections of the states", "program": "our DFT code", "known_error": "In our tests on 61 crystals, our DFT code and VASP agreed within 0.05 eV on a centre and 1 point on a share nine times in ten, but another choice of orbitals often changes a share by 10 to 60% of itself, and typically moves a centre by 0.1 eV, or by 0.3 for an early metal's d and 0.7 for a metal's p."}, "notes": ["Our DFT code projects the states on free atoms' orbitals, made orthogonal by Löwdin's method, and our own script averages over energy, so counts and shares are approximate.", "A shell's centre is the mean energy of the middle 80% of its filled states, over all its element's atoms, and its marks are the means around their 10% and 90% points. Its count includes its share of the bonds, so a formally empty shell has one too.", "Energies are from the valence-band top, and states are counted down to −17 eV. A shell may have gaps between its marks, so its centre is a mean and needn't be a level. Weight in a distant band can pull a mark far out, and the centre too.", "The shares of the highest filled and the lowest empty state are means over any states that are degenerate with them. Those within 0.3 eV can differ, since a flatter band nearby can outweigh that state.", "The rest of the states lies in shells that aren't named, such as most elements' outer s, or in no orbital, as between the atoms.", "These states are calculated without spin–orbit coupling, which would split Br 4p.", "The remaining notes are on the crystal's structure and ground state.", "In a crystal of molecules, the gap in r²SCAN+rVV10 was typically 35 to 45% narrower than by G₀W₀ in our tests."], "caution": "The crystal's structure or ground state is in some doubt; see the notes after the results.", "values": {"filled_shells": {"Ga 4s": {"electrons_per_atom": 1.0, "centre_eV": -6.95, "lower_mark_eV": -14.6, "upper_mark_eV": -5.0}, "Ga 4p": {"electrons_per_atom": 1.6, "centre_eV": null, "lower_mark_eV": null, "upper_mark_eV": -1.7}, "Br 4p": {"electrons_per_atom": 5.3, "centre_eV": -1.51, "lower_mark_eV": -4.0, "upper_mark_eV": -0.2}}, "shares_within_0.3_eV_of_the_valence_band_top_percent": {"Br 4p": 98, "Ga 4p": 1, "the rest": 1}, "shares_within_0.3_eV_of_the_conduction_band_bottom_percent": {"Ga 4s": 47, "Br 4p": 43, "Ga 4p": 3, "the rest": 7}, "shares_of_the_highest_filled_state_percent": {"Br 4p": 99, "the rest": 1}, "shares_of_the_lowest_empty_state_percent": {"Ga 4s": 51, "Br 4p": 37, "Ga 4p": 1, "the rest": 12}}, "structure": {"cell": {"a": 8.793, "b": 5.536, "c": 10.9, "beta": 107.8}, "sites": [["Ga", "4e", 0.2019, 0.0016, 0.0498], ["Br", "4e", 0.0008, 0.7271, 0.3831], ["Br", "4e", 0.3307, 0.2447, 0.4516], ["Br", "4e", 0.3318, 0.7506, 0.712]], "relaxed_in": "r²SCAN+rVV10", "starting_structure": "a measured one from the Crystallography Open Database"}, "ground_state": {"method": "r²SCAN+rVV10", "program": "our DFT code", "energy_above_hull_meV_per_atom": 0, "magnetic_order": "none"}, "notes_on_the_results": {"notes": ["Part of Ga 4p lies far down, among the s bands, which pull its lower mark down to −14.6 eV, and can pull its centre too, which comes out at −6.09 eV, so neither is given as a value.", "The remaining notes are on the crystal's structure and ground state.", "Only estimates put some other structures of this formula higher, so one may still be lower. They rest partly on a stored DFT result in our DFT code's r²SCAN+D4, shifted by a fit to the scale of our DFT code's r²SCAN+rVV10, and partly on a structure that a learned potential relaxed, and DFT didn't."]}, "run_times": {"this_property": ["Our DFT code, r²SCAN+rVV10 single point with density of states (16 atoms, 45 k-points, 420-point k-mesh for the density of states): 43 s on 16 vCPUs (AMD EPYC)."]}}